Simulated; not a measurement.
{"formula": "V2WPt8", "space_group": "C2/m", "property": "altermagnetism and spin splitting", "method": {"name": "r²SCAN", "program": "dft", "known_error": "Its classing of a given order agreed with a second analysis for all 137 antiferromagnets in our tests, so it is as sure as the calculated order and structure."}, "notes": ["The values leave out spin–orbit coupling.", "The remaining notes are on the crystal's structure and ground state.", "r²SCAN can give a metal moments that are too large, or that the real one lacks, and can choose the wrong order."], "structure": {"cell": {"a": 14.082, "b": 3.906, "c": 6.227, "beta": 106.5}, "sites": [["V", "4i", 0.2796, 0, 0.3608], ["W", "2a", 0, 0, 0], ["Pt", "4i", 0.1009, 0, 0.4484], ["Pt", "4i", 0.1813, 0, 0.9143], ["Pt", "4i", 0.3614, 0, 0.8114], ["Pt", "4i", 0.4549, 0, 0.2679]], "relaxed_in": "r²SCAN", "starting_structure": "a calculated one from the Alexandria database"}, "values": {"is_altermagnet": false, "largest_spin_moment_within_a_sphere_μB": 1.3}, "ground_state": {"method": "r²SCAN", "program": "dft", "energy_above_hull_meV_per_atom": 42, "magnetic_order": "antiferromagnetic"}, "notes_on_the_results": {"notes": ["In the calculated order, spins are parallel out to 4.75 Å, and opposed in all of the V–V pairs at 5.95 Å and in none at 6.23 Å. The real crystal's pattern can be another.", "It isn't an altermagnet, since a translation takes one spin's atoms to the other's, which makes the two spins' bands the same at every k-point. None of the orders that were searched is one."]}}